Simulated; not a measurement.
{"formula": "MnNb2O6", "space_group": "Pbcn", "property": "band gap and magnetic moments under pressure", "method": {"name": "r²SCAN+U (U = 1.7 eV on Mn), from cells of slightly less and more volume with the shape and atoms relaxed, at 0 K", "program": "dft", "known_error": "In our tests of r²SCAN on nine mostly stiff crystals without moments, the gap's dE/d ln V was on average 1.0 eV from the measured one and its dE/dP 7 meV per GPa, though a soft crystal's error per GPa can be many times that, and those tests say nothing of a magnet's slopes."}, "notes": ["The remaining notes are on the crystal's structure and ground state.", "In our tests on oxides of divalent Mn or Ni, the gap in r²SCAN with a U was mostly too narrow, by up to 1.8 eV.", "r²SCAN+U can choose the wrong magnetic order, or give one to a crystal that really has none."], "structure": {"cell": {"a": 14.459, "b": 5.786, "c": 5.08}, "sites": [["Mn", "4c", 0, 0.1776, 0.25], ["Nb", "8d", 0.1621, 0.3181, 0.7584], ["O", "8d", 0.0817, 0.117, 0.9047], ["O", "8d", 0.0987, 0.4005, 0.4397], ["O", "8d", 0.2444, 0.3723, 0.0866]], "relaxed_in": "r²SCAN+U (U = 1.7 eV on Mn)", "starting_structure": "a measured one from the Crystallography Open Database"}, "values": {"gap_slope_with_pressure_meV_per_GPa": -42.8, "gap_slope_with_log_volume_eV": 6.24, "least_direct_gap_slope_with_log_volume_eV": 6.0, "log_moment_slope_with_log_volume": 0.08, "hydrostatic_bulk_modulus_GPa": 146}, "ground_state": {"method": "r²SCAN+U", "program": "dft", "energy_above_hull_meV_per_atom": 0, "band_gap_eV": 2.74, "magnetic_order": "antiferromagnetic"}, "notes_on_the_results": {"notes": ["With 2% less and more volume (steps of 0.02 in ln V), and the shape and atoms relaxed, in the same magnetic order, the pressure changes by +3.05 and −2.77 GPa, which is a bulk modulus of 146 GPa. Each 1% of volume changes a by 0.28%, b by 0.46% and c by 0.26%.", "The r²SCAN+U gap changes by −126 meV when squeezed and by +124 meV when stretched, so dE/d ln V is 6.24 eV and dE/dP is −42.8 meV per GPa.", "The least direct gap changes by −120 meV when squeezed and by +120 meV when stretched, so its dE/d ln V is 6.00 eV and its dE/dP is −41.2 meV per GPa.", "The integral of the spin density's size, which is 0.55 μB per atom, changes by −0.17% when squeezed and by +0.16% when stretched, so d ln m/d ln V is 0.08."]}, "run_times": {"this_property": ["r²SCAN+U relaxation in a fixed cell, 7 runs (72 atoms, 48 k-points, spin-polarised): from 97 s (2 steps) to 4.0 min (6 steps) on 16 vCPUs (AMD EPYC), summing to 19 min.", "r²SCAN+U single point with band energies, 3 runs (72 atoms, 48 k-points, bands at 31 k-points, spin-polarised): 1.7 to 1.8 min each on 16 vCPUs (AMD EPYC), summing to 5.2 min.", "Together these used 6.4 vCPU-hours."]}}